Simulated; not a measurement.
{"formula": "K2Cd2F7", "space_group": "Cmmm", "property": "magnetic ground state among collinear orders", "method": {"name": "r²SCAN", "program": "dft", "known_error": "On oxides and halides that come out as metals without a U in our tests, it told rightly whether a magnet has a net moment or is an antiferromagnet in 25 of 44, and gave moments to 32 of 38 that have no magnetic order. Its competing phases and elements may have used any of our builds. Put on one zero, their energies agreed within 0.13 meV per atom in nine of ten, but about one magnetic run in fifty ended in another state."}, "notes": ["The moments are spins alone, and a site's is that within a sphere whose radius is about 0.4 of its atom's shortest bond.", "A label such as F1 counts that element's sites, in the structure's order.", "r²SCAN can give a metal moments that are too large, or that the real one lacks, and can choose the wrong order."], "caution": "Some of these results are doubtful; see the notes after them.", "structure": {"cell": {"a": 7.181, "b": 8.188, "c": 5.986}, "sites": [["K", "4g", 0.266, 0, 0], ["Cd", "4j", 0, 0.2256, 0.5], ["F", "2c", 0.5, 0, 0.5], ["F", "4k", 0, 0, 0.2809], ["F", "8m", 0.25, 0.25, 0.2734]], "relaxed_in": "r²SCAN", "starting_structure": "a calculated one from the Alexandria database"}, "values": {"magnetic_order": "ferromagnetic", "kind_of_order_is_decided_in_this_method": false, "net_moment_μB_per_formula_unit": 1.0, "magnetisation_T": 0.066, "site_moments_μB": {"Cd": 0.07, "F1": 0.11, "F2": 0.15, "F3": 0.13}, "spin_polarisation_at_fermi_level_percent": -100, "whole_band_gap_of_the_insulating_spin_eV": 5.31, "list_of_orders": [{"order": "parallel spins", "energy_meV_per_magnetic_atom": 0}, {"order": "no moments", "energy_meV_per_magnetic_atom": 11.7}]}, "ground_state": {"method": "r²SCAN", "program": "dft", "energy_above_hull_meV_per_atom": 84}, "notes_on_the_results": {"notes": ["By their coarse meshes of k-points, the list's energies can be several meV off.", "The polarisation is averaged over about 0.1 eV, and is negative since it favours the minority spin.", "The magnetic order is undecided, since a rougher run with opposed spins, which are slight within the atomic spheres, ended near or below parallel spins and wasn't followed up. The values are for the lowest of the other states.", "No state is clearly lower than this one, of those found from seven collinear starts. The list's distances and energies, per F, are from rougher runs with fewer k-points, on the structure relaxed from parallel spins. With the full k-points, and relaxed only where that promised a gain, the best other state lies 12.4 meV per F higher. One rougher run, whose opposed spins are slight within the atomic spheres, ended 0.1 meV per F above parallel spins, and isn't counted among the other states. So parallel spins may lead by less or not at all.", "It is a half-metal, with its gap in the majority spin. The crystal's carriers and moments are those of holes in its anions' p bands. A functional without exact exchange spreads such holes too far, and so can a hybrid on the same symmetric structure. A real crystal would probably trap them, on single anions or in bonds between two, and not be a magnetic metal."]}}